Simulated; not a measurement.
{"formula": "SnB2O3F2", "space_group": "P31m", "property": "point defect", "of": {"defect": "F vacancy"}, "method": {"name": "r²SCAN+rVV10 supercell at one k-point, searched from several starting structures in PBEsol, corrected for its size, and set against HSE06's band edges", "program": "VASP 6.6.1, with our DFT code for the band edges and the permittivity, and pydefect 0.10.1 for the correction", "known_error": "Seven anion vacancies' levels were 0.6 eV from measured ones on average; formation energies were 0.5 eV off for Schottky and Frenkel pairs, nearly all in halides, and a like calculation of neutral oxygen vacancies was 0.8 eV off."}, "notes": ["Charges from +1 to −3 were calculated, in a supercell of 96 atoms whose images lie 10.1 Å apart. There, at one mean-value k-point, away from Γ, VASP relaxed eleven defect structures with PBEsol, and then, with r²SCAN+rVV10, the best at each charge that the defect held. A relaxation stops, often at its first step in the second functional, once it is predicted to gain under 4 meV more in the first or 8 meV in the second, and that gain is counted. One that runs out of steps may have up to 50 meV left. The size correction (after Kumagai and Oba) uses a static permittivity of 8.9 to 12.7 by axis.", "The remaining notes are on the crystal's structure and ground state.", "The gap in r²SCAN+rVV10 is typically 20 to 30% too narrow, by our tests."], "caution": "Some of these results are doubtful; see the notes after them.", "structure": {"cell": {"a": 4.497, "c": 4.67}, "sites": [["Sn", "1a", 0, 0, 0], ["B", "2b", "1/3", "2/3", 0.4104], ["O", "3c", 0.3924, 0, 0.3059], ["F", "2b", "1/3", "2/3", 0.7148]], "relaxed_in": "r²SCAN+rVV10", "starting_structure": "a calculated one from the Open Quantum Materials Database"}, "values": {"host_band_gap_eV": 5.8, "stable_charges": [1, -1], "further_charges_may_be_stable": true, "transition_levels": [{"charges": "+1/-1", "above_valence_band_eV": 4.05, "below_conduction_band_eV": 1.75}], "formation_energy_with_fermi_level_at_valence_band_top_eV": {"+1": -1.91, "0": 2.35, "-1": 6.2}, "formation_energy_with_fermi_level_in_mid_gap_eV": 0.99, "growth_for_these_energies": {"favours_the_defect": "most", "chemical_potentials_from_elements_at_0_K_eV": {"F": -3.81}, "in_equilibrium_with": ["elemental Sn", "solid B₂O₃ from the Materials Project"]}, "opposite_growth": {"chemical_potentials_from_elements_at_0_K_eV": {"F": -2.97}, "in_equilibrium_with": ["solid SnO₂ from the Materials Project", "solid Sn₂OF₅ from the Materials Project", "solid BOF from our own calculations"], "adds_to_formation_energy_eV": 0.84}, "capture_of_a_carrier": {"charge_before": -1, "captures": "hole", "zero_phonon_line_eV": 3.85, "relaxation_energy_eV": 1.55, "mean_phonon_energy_meV": 60, "huang_rhys_factor": null, "classical_barrier_to_nonradiative_capture_eV": 0.85, "emission_peak_if_radiative_eV": 2.3, "emission_width_at_300_K_eV": 0.79}}, "ground_state": {"method": "r²SCAN+rVV10", "program": "our DFT code", "energy_above_hull_meV_per_atom": 0, "magnetic_order": "none"}, "notes_on_the_results": {"notes": ["Aligned by the mean electrostatic potential, HSE06's valence-band top lies 0.50 eV below r²SCAN+rVV10's, and its conduction-band bottom 0.32 eV above r²SCAN+rVV10's, whose gap is 4.99 eV with the supercell's settings. These values leave out spin–orbit coupling, which narrows the ground state's gap by 0.05 eV. Unless it is said below, a deep level stays put while those edges move, so its depth changes by that edge's shift.", "The level (+1/−1) takes more than one electron at once (negative U), and there the charge 0 lies 0.20 eV higher.", "At a charge of +1, its nearest B (at first 1.42 Å away) moves about 0.55 Å outwards. At a charge of −1, its nearest B (at first 1.42 Å away) moves about 0.2 Å inwards. At a charge of −3, one Sn atom nearby moves 1.5 Å towards the site, and then has 2 F at 2.37 to 2.44 Å, 1 B at 2.39 Å and 1 O at 2.90 Å.", "At a charge of −1 the defect can capture a hole from the valence-band top, which frees 3.85 eV. The atoms then move, by 10.0 amu^½ Å in mass-weighted distance, and give 1.55 eV to phonons, so the emission peaks at 2.30 eV. Of that relaxation, 0.40 eV is the correction for the cell's size, mostly for the ions' polarisation beyond it. The motion and its forces are only those within the cell. By the forces that set off that motion, the phonons' mean energy is 60 meV, and so the Huang–Rhys factor is 26. That makes the band 0.72 eV wide at half its height in the cold, and 0.79 eV at 300 K. The two states' parabolas cross 0.85 eV up, which is the classical barrier to capture without light. Any error in HSE06's gap passes into these energies. This capture is at the level (0/−1), 3.85 eV above the valence-band top and 1.95 eV below the conduction-band bottom. That isn't among the levels above, since the state at a charge of 0 misses being stable by 0.20 eV where it comes nearest. In that state, with one unpaired electron and 52% of the atoms' spin on one B, its nearest B (at first 1.42 Å away) moves by under 0.05 Å on average. Stiff modes rule the phonons' mean energy, and far softer ones the atoms' motion, so that Huang–Rhys factor can't be trusted. The hole is taken from its band's edge, though by this method it first traps itself in this crystal, by 0.83 eV, which would lower the zero-phonon line by as much. In our tests in GaN, this method's emission peaks were 0.15 to 0.9 eV too low.", "At a charge of −3 the defect has more electrons than its kind usually holds. The extra electrons may be trapped on the host's atoms beside it, and no run shows whether they would be lower if trapped far away.", "At a charge of −3, but for the move of the conduction-band bottom to HSE06's, electrons are bound hardly more deeply than in the perfect crystal, if at all, and may lie on the host. So that charge isn't counted. With the Fermi level at the conduction-band bottom, O on F's site and a distant vacancy of O together cost 1.1 eV less, so there this vacancy may turn into such a pair. Whether a charge more negative than −1 is stable isn't known, since that turns on an energy that this method can't give.", "These numbers aren't settled, and are only for information. With the Fermi level at the valence-band top, the formation energy came out at 11.02 eV at a charge of −2 and 15.56 eV at −3. Counted from the valence-band top, the runs put the level (−1/−3) at 4.68 eV.", "F₂ and O₂ are taken as no richer than at 1000 K and 1 bar, and all else is at 0 K. With the Fermi level less than 1.91 eV above the valence-band top its energy is below zero, so it would form until it had pushed the Fermi level back.", "Only the nearest neighbours are listed, so longer bonds may be left out. HSE06 often makes so wide a gap too narrow, by a few tenths of an eV or, in the widest, by over 2 eV, so levels may lie further from one edge or both than is given, and one just inside the true gap may be missed. The edges' error also passes into the formation energies of charged states, and of those with a shallow or localised carrier."]}, "run_times": {"this_property": ["Our DFT code, r²SCAN single point (8 atoms, 5×5×5 k-mesh): 3 s on 4 vCPUs (Intel Xeon 6975P-C).", "Our DFT code, r²SCAN single point (8 atoms, 648 k-points): 11 s on 4 vCPUs (Intel Xeon).", "Our DFT code, r²SCAN single point with band energies, 3 runs (8 atoms): from 6 s (5×5×5 k-mesh, bands at 24 k-points) to 11 s (5×5×5 k-mesh, bands at 108 k-points) on 4 vCPUs (Intel Xeon), summing to 24 s.", "Our DFT code, HSE06 single point with band energies (8 atoms, 81 k-points, bands at 3 k-points): 16 s on 16 vCPUs (Intel Xeon).", "Our DFT code, r²SCAN DFPT Γ-point phonons, permittivity and Born charges with their ground state (8 atoms, 5×5×5 k-mesh, further k-points of its own for the field's response): 33 s on 4 vCPUs (Intel Xeon).", "pydefect, finite-size charge corrections, 13 runs: 2 to 3 s each on 4 vCPUs, summing to 30 s.", "Its runs, timed or not, include those on the perfect crystal, and any on an element, but not those behind its hull of competing phases."]}}